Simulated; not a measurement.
{"guest": "H", "face": "Ru(10-10)", "about": "H on the face and between the atoms under it. That bears on whether it gathers at the face of a growing film of Ru, or is buried in it.", "coverage": "10 H atoms in the cell, or 14.4 on each nm². One goes under the face while the others stay on their sites.", "method": "Plane-wave PAW DFT in VASP 6.6.1, with its usual datasets at 450 eV. rev-vdW-DF2 made the structures, from the proposals of the learned potential PET-MAD. RPBE, BEEF-vdW and r²SCAN+rVV10 are single points on those, with all lengths scaled to each one's own lattice. The face is an ideal one, in a small cell with no other defect, and energies are electronic unless they say otherwise. The slab is Ru60, 10.0 Å thick with its lowest 18 atoms held, in a cell of 0.69 nm² by 23.7 Å. Its k-mesh is 3×3 for structures and 4×4 shifted for energies, which are extrapolated from a Gaussian smearing of 0.2 eV, and have a dipole correction. The slab's runs have no spin, and each state was tested for a magnet from one start in rev-vdW-DF2. Against rev-vdW-DF2's, lengths are +0.9% in RPBE, +0.8% in BEEF-vdW, -0.3% in r²SCAN+rVV10. A depth is measured from the surface that a ball of radius 4 Å traces as it rolls over the film's nuclei. An atom is on the face where that is negative, shallow down to 2.15 Å, and deep from there to 4.3 Å.", "search": "PET-MAD relaxed 64 layers on the lone atom's sites, and DFT 3 of them. The layer is the lowest whose atoms all stay apart and on the face. The atom that goes under is PET-MAD's most weakly bound, among those whose removal moves no other by over 0.9 Å, if there are any. PET-MAD relaxed 480 starts of that atom, on the face and under it, and found 94 minima that leave the other atoms on their sites. DFT relaxed the lowest few of each zone. A zone's state is the lowest that ended there. Any structure in which whole planes of the film had slid was set aside, even if lower, since these values are for the unfaulted film. PET-MAD then tried 96 bands between near minima, and 48 pushes of the atom. A top is the highest saddle that DFT converged on the lowest route that was found between two states, and was followed down on both sides. A route may begin at any site on the face whose depth is less than −0.8 Å, since moves along the face are taken to be easier. A lower state or route may exist, and a hop this near the face needn't have the bulk's barrier.", "known_errors": ["Our check against measurements, mostly quoted ones, had only lone atoms in pure metals, with no halogen and only two on a lattice site. It added the interstitials' zero-point energies. For the deepest H's energy against the enthalpy of solution in the bulk, in 14 cases (H), rev-vdW-DF2 was off by a mean 0.11 eV (24% of their mean size), and by 21% in the changes between them, which met our mark. The first figure is 42% in RPBE, 52% in BEEF-vdW and 23% in r²SCAN+rVV10. For the face's state against the deepest, beside the enthalpy of segregation, in 15 cases (C, S, Si and H), rev-vdW-DF2 was off by a mean 0.29 eV (23% of their mean size), and by 56% in the changes between them, which missed our mark. The first figure is 25% in RPBE, 25% in BEEF-vdW and 30% in r²SCAN+rVV10. Those on a lattice site were off by 0.70 eV (50%) and 0.75 eV (79%), against measurements that we had marked beforehand as weak.", "For the barriers against measured ones, most of which are of diffusion in the bulk and were set beside the inner hop's, in 15 cases (C, H, N and O), rev-vdW-DF2 was off by a mean 0.24 eV (18% of their mean size), and by 34% in the changes between them, which missed our mark. The first figure is 17% in RPBE, 19% in BEEF-vdW and 19% in r²SCAN+rVV10.", "In random samples, the differences between a case's states and tops moved by a mean 0.01 eV (1% of their mean size) and at most 0.10 eV, in 174 cases, with two more k-points each way in rev-vdW-DF2. Lone atoms' formation energies then moved by a mean 0.01 eV (1% of their mean size) and at most 0.14 eV, in 171 cases. The Bader charges' grid wasn't tested.", "Our DFT code, a second code with its own datasets, differed on the energies between states and tops by a mean 0.02 eV (1% of their mean size) and at most 0.14 eV, in 122 cases, and in r²SCAN+rVV10 by a mean 0.02 eV (1% of their mean size) and at most 0.15 eV, in 122 cases. It didn't repeat the formation energies.", "On lattice sites, a larger slab moved those differences in rev-vdW-DF2 by a mean 0.11 eV (13% of their mean size) and at most 0.53 eV, in 18 cases, and the formation energies by a mean 0.09 eV (5% of their mean size) and at most 0.59 eV, in 20 cases.", "Between the atoms, a larger slab moved those differences in rev-vdW-DF2 by a mean 0.08 eV (4% of their mean size) and at most 0.37 eV, in 9 cases, and the formation energies by a mean 0.05 eV (4% of their mean size) and at most 0.20 eV, in 9 cases.", "With three times the starts, on the same potential, 1 of 119 states and 1 of 15 tops were new or over 0.05 eV lower."], "states": {"on the face": {"mean_formation_energy_eV": {"from": "½ H2, in the gas", "rev-vdW-DF2": -0.53, "RPBE": -0.39, "BEEF-vdW": -0.34, "r²SCAN+rVV10": -0.61, "range": "0.27 eV, 58% of their mean size", "signs": "agree"}, "in_rev-vdW-DF2": {"depth_Å": -1.38, "height_over_the_clean_face's_outermost_atoms_Å": 0.86, "nearest_neighbours_Å": {"Ru": [1.86, 1.9, 1.92], "H": [2.05, 2.22]}, "nearest_other_guest_Å": 2.05, "bader_charge_e": -0.18, "largest_move_of_a_film_atom_Å": 0.11, "strain_energy_of_the_film_without_its_guests_on_the_structures_mesh_eV": 0.24, "wavenumbers_cm-1": "668 795 1196", "it_and_its_neighbours_Å": "H 0.00 0.00 0.86; Ru -1.33 1.03 0.06; Ru 1.41 1.03 0.11; Ru 0.04 -1.11 -0.70; H 0.00 2.05 0.86; H 0.09 -2.22 0.86; H -2.69 -2.18 0.87; H -2.67 1.02 1.28; H 2.77 2.09 0.87; H 2.75 -3.25 1.28; H 0.09 -4.27 0.86; H 2.77 -0.04 0.87; H -2.69 4.23 0.87"}}, "shallow": {"energy_over_that_on_the_face_eV": {"rev-vdW-DF2": 0.82, "RPBE": 0.76, "BEEF-vdW": 0.74, "r²SCAN+rVV10": 0.83, "range": "0.09 eV, 11% of their mean size", "signs": "agree"}, "in_rev-vdW-DF2": {"depth_Å": 0.94, "height_over_the_clean_face's_outermost_atoms_Å": -1.32, "nearest_neighbours_Å": {"Ru": [1.83, 1.92, 1.92, 1.96, 1.96, 2.04]}, "nearest_other_guest_Å": 2.62, "bader_charge_e": -0.15, "largest_move_of_a_film_atom_Å": 0.18, "strain_energy_of_the_film_without_its_guests_on_the_structures_mesh_eV": 0.42, "wavenumbers_cm-1": "830 913 962", "it_and_its_neighbours_Å": "H 0.00 0.00 -1.32; Ru 0.00 -1.04 0.18; Ru -1.39 1.16 -0.67; Ru 1.39 1.16 -0.67; Ru 1.37 -1.03 -2.26; Ru -1.37 -1.03 -2.26; Ru 0.00 1.14 -3.01; H -1.40 0.04 0.89; H -1.34 3.41 1.27; H 1.40 0.04 0.89; H 1.34 3.41 1.27; H -4.06 -4.21 0.89; H -4.06 -1.01 1.29; H 1.38 -2.09 0.89; H -4.06 2.18 0.88; H -1.38 -2.09 0.89"}}, "deep": {"energy_over_that_on_the_face_eV": {"rev-vdW-DF2": 0.73, "RPBE": 0.68, "BEEF-vdW": 0.66, "r²SCAN+rVV10": 0.73, "range": "0.07 eV, 10% of their mean size", "signs": "agree"}, "in_rev-vdW-DF2": {"depth_Å": 3.2, "height_over_the_clean_face's_outermost_atoms_Å": -3.82, "nearest_neighbours_Å": {"Ru": [1.91, 1.92, 1.92, 1.95, 1.95, 1.97]}, "nearest_other_guest_Å": 5.16, "bader_charge_e": -0.17, "largest_move_of_a_film_atom_Å": 0.13, "strain_energy_of_the_film_without_its_guests_on_the_structures_mesh_eV": 0.3, "wavenumbers_cm-1": "831 949 974", "it_and_its_neighbours_Å": "H 0.00 0.00 -3.82; Ru 0.00 1.08 -5.39; Ru 1.38 -1.10 -4.59; Ru -1.38 -1.10 -4.59; Ru -1.38 1.08 -2.97; Ru 1.38 1.08 -2.96; Ru 0.00 -1.09 -2.18; H 2.66 0.00 0.89; H 2.72 3.26 1.28; H -2.66 0.00 0.89; H -2.72 3.26 1.28; H 0.00 4.27 0.89; H 0.00 -1.05 1.29; H -2.67 -2.14 0.89; H 0.00 2.12 0.89; H 2.67 -2.14 0.89"}}}, "barriers": {"rates": "By transition-state theory for one atom, at kT/h over the highest in free energy of the top and the two states, with no tunnelling or count of equivalent paths. Only that atom vibrates, harmonically and as in rev-vdW-DF2, with modes under 50 cm⁻¹ raised to that. At a top it has the two modes across its own motion.", "°C": [200, 300, 400], "from the face to the shallow state": {"route": "PET-MAD's route has 5 saddles, of which DFT tried the highest 2. DFT tried the tops of 2 routes.", "inward": {"barrier_eV": {"rev-vdW-DF2": 1.19, "RPBE": 1.13, "BEEF-vdW": 1.1, "r²SCAN+rVV10": 1.2, "range": "0.10 eV, 9% of their mean size"}, "rev-vdW-DF2_zero_point_change_to_the_top_eV": 0.05, "rev-vdW-DF2_prefactor_at_300_°C_per_s": "8.2e+12", "log10_rate_constant_per_s": {"rev-vdW-DF2": [-0.3, 2.0, 3.6], "RPBE": [0.3, 2.5, 4.1], "BEEF-vdW": [0.6, 2.7, 4.3], "r²SCAN+rVV10": [-0.5, 1.9, 3.5], "range": [1.1, 0.8, 0.8]}}, "outward": {"barrier_eV": {"rev-vdW-DF2": 0.37, "RPBE": 0.37, "BEEF-vdW": 0.36, "r²SCAN+rVV10": 0.37, "range": "0.01 eV, 3% of their mean size"}, "rev-vdW-DF2_zero_point_change_to_the_top_eV": 0.05, "rev-vdW-DF2_prefactor_at_300_°C_per_s": "8.8e+12", "log10_rate_constant_per_s": {"rev-vdW-DF2": [8.4, 9.3, 9.8], "RPBE": [8.4, 9.3, 9.8], "BEEF-vdW": [8.5, 9.3, 9.9], "r²SCAN+rVV10": [8.4, 9.2, 9.8], "range": [0.1, 0.1, 0.1]}}, "top_in_rev-vdW-DF2": {"depth_Å": 0.02, "height_over_the_clean_face's_outermost_atoms_Å": -0.49, "nearest_neighbours_Å": {"Ru": [1.67, 1.69, 1.69]}, "nearest_other_guest_Å": 2.23, "bader_charge_e": -0.19, "largest_move_of_a_film_atom_Å": 0.26, "strain_energy_of_the_film_without_its_guests_on_the_structures_mesh_eV": 0.56, "wavenumbers_cm-1": "1726 1788", "it_and_its_neighbours_Å": "H 0.00 0.00 -0.49; Ru 0.00 1.53 0.17; Ru 1.44 -0.86 -0.69; Ru -1.44 -0.86 -0.69; H -1.48 2.41 0.94; H -1.34 -3.00 1.28; H 1.47 2.41 0.94; H 1.35 -3.00 1.28; H 4.06 -1.86 0.88; H 4.06 1.38 1.26; H 1.74 0.15 0.90; H 4.06 -4.03 0.90; H -1.74 0.15 0.90"}, "minima_on_its_two_sides_in_rev-vdW-DF2": {"outer": {"is": "with a further guest on another site", "depth_Å": -1.13, "eV_against_the_top_on_the_structures_mesh": -0.94}, "inner": {"is": "shallow", "depth_Å": 0.93, "eV_against_the_top_on_the_structures_mesh": -0.4}}}, "from the shallow state to the deep state": {"route": "PET-MAD's route has 4 saddles, of which DFT tried the highest 4. DFT tried the tops of 2 routes.", "inward": {"barrier_eV": {"rev-vdW-DF2": 0.69, "RPBE": 0.66, "BEEF-vdW": 0.67, "r²SCAN+rVV10": 0.72, "range": "0.06 eV, 9% of their mean size"}, "rev-vdW-DF2_zero_point_change_to_the_top_eV": 0.06, "rev-vdW-DF2_prefactor_at_300_°C_per_s": "8.7e+12", "log10_rate_constant_per_s": {"rev-vdW-DF2": [4.9, 6.3, 7.3], "RPBE": [5.2, 6.6, 7.6], "BEEF-vdW": [5.2, 6.6, 7.5], "r²SCAN+rVV10": [4.6, 6.1, 7.1], "range": [0.6, 0.5, 0.5]}}, "outward": {"barrier_eV": {"rev-vdW-DF2": 0.78, "RPBE": 0.74, "BEEF-vdW": 0.75, "r²SCAN+rVV10": 0.81, "range": "0.07 eV, 9% of their mean size"}, "rev-vdW-DF2_zero_point_change_to_the_top_eV": 0.05, "rev-vdW-DF2_prefactor_at_300_°C_per_s": "8.9e+12", "log10_rate_constant_per_s": {"rev-vdW-DF2": [4.0, 5.6, 6.7], "RPBE": [4.4, 5.9, 7.0], "BEEF-vdW": [4.4, 5.9, 7.0], "r²SCAN+rVV10": [3.7, 5.3, 6.5], "range": [0.7, 0.6, 0.5]}}, "top_in_rev-vdW-DF2": {"depth_Å": 2.01, "height_over_the_clean_face's_outermost_atoms_Å": -2.42, "nearest_neighbours_Å": {"Ru": [1.66, 1.66, 1.67]}, "nearest_other_guest_Å": 3.57, "bader_charge_e": -0.19, "largest_move_of_a_film_atom_Å": 0.14, "strain_energy_of_the_film_without_its_guests_on_the_structures_mesh_eV": 0.57, "wavenumbers_cm-1": "1790 1838", "it_and_its_neighbours_Å": "H 0.00 0.00 -2.42; Ru -1.46 -0.75 -2.21; Ru 1.46 -0.75 -2.19; Ru 0.01 1.56 -3.02; H 4.03 0.38 0.89; H -4.05 3.55 1.29; H -1.30 0.38 0.88; H -1.35 3.63 1.29; H 1.35 -3.90 0.90; H 1.35 -0.73 1.28; H -1.30 -1.75 0.89; H 1.36 2.49 0.88; H 4.04 -1.76 0.89"}, "minima_on_its_two_sides_in_rev-vdW-DF2": {"outer": {"is": "shallow", "depth_Å": 0.91, "eV_against_the_top_on_the_structures_mesh": -0.7}, "inner": {"is": "deep", "depth_Å": 2.64, "eV_against_the_top_on_the_structures_mesh": -0.27}}}}, "run_times": ["rev-vdW-DF2 single points on a crystal at several volumes in VASP (2 atoms): 370 s on 16 vCPUs (AMD EPYC).", "RPBE single points on a crystal at several volumes in VASP (2 atoms): 45 s on 16 vCPUs (AMD EPYC).", "BEEF-vdW single points on a crystal at several volumes in VASP (2 atoms): 384 s on 16 vCPUs (AMD EPYC).", "r²SCAN+rVV10 single points on a crystal at several volumes in VASP (2 atoms): 132 s on 16 vCPUs (AMD EPYC).", "a search with the learned potential PET-MAD, 9 runs (60 to 70 atoms): 14 to 3,585 s each on 16 vCPUs (AMD EPYC, Intel Xeon).", "rev-vdW-DF2 relaxation of a slab in VASP, with the learned potential PET-MAD choosing the steps, 21 runs (60 to 70 atoms): 727 to 2,989 s each on 16 vCPUs (AMD EPYC, Intel Xeon).", "rev-vdW-DF2 single point on a slab in VASP, with Bader's charges by critic2, 9 runs (60 to 70 atoms): 896 to 1,452 s each on 16 vCPUs (AMD EPYC, Intel Xeon).", "RPBE, BEEF-vdW and r²SCAN+rVV10 single points on a slab in VASP, 6 runs (60 to 70 atoms): 2,669 to 4,755 s each on 16 vCPUs (AMD EPYC, Intel Xeon).", "rev-vdW-DF2 test for spin in VASP (60 atoms): 1,815 s on 16 vCPUs (AMD EPYC).", "rev-vdW-DF2 test for spin, force constants of a guest, and single point without it in VASP, 6 runs (70 atoms): 3,485 to 5,164 s each on 16 vCPUs (AMD EPYC, Intel Xeon).", "rev-vdW-DF2 search for a saddle in VASP, with the learned potential PET-MAD choosing the steps, 9 runs (70 atoms): 1,921 to 6,347 s each on 16 vCPUs (AMD EPYC, Intel Xeon).", "rev-vdW-DF2 relaxations from a saddle's two sides in VASP, with the learned potential PET-MAD choosing the steps, 2 runs (70 atoms): 4,094 to 5,129 s each on 16 vCPUs (AMD EPYC).", "rev-vdW-DF2 band between two minima in VASP, with the learned potential PET-MAD choosing the steps (70 atoms): 16,110 s on 32 vCPUs (AMD EPYC).", "rev-vdW-DF2 relaxation of a molecule, and its single points in four functionals, in VASP (2 atoms): 132 s on 16 vCPUs (AMD EPYC)."]}